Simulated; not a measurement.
{"formula": "Cs2PbTeSe", "space_group": "P2_1/m", "property": "relaxed structure and formation energy", "method": {"name": "r²SCAN+rVV10", "program": "dft"}, "notes": ["A learned potential took the relaxation's first steps, and DFT finished it. No distortion of lower symmetry was looked for, except any that an order of spins or orbitals brings, so the crystal may be unstable against one.", "The values with spin–orbit coupling rest on a further run, with no atom moved. All the others leave it out. In our tests on four compounds of Pb, formation energies lay 0.12 eV per atom below measured enthalpies on average without the coupling, and 0.03 below with it.", "The hull is built from a list of measured and predicted phases of these elements, in the same method. Most of those were relaxed by a learned potential and then loosely by DFT, which in a few left the potential's cell as it was.", "Without spin–orbit coupling, which lowers free atoms of Tl, Pb, Bi and Po, the cohesive energy is too high.", "A label such as Cs1 counts that element's sites, in the structure's order.", "The formation energy is relative to bcc Cs, fcc Pb, trigonal Te and trigonal Se.", "Our list of phases has no other structure of this formula, so none was compared.", "Without spin–orbit coupling, the gap in r²SCAN+rVV10 of a compound of Pb, Bi or Po can be far wider than the real one, as it is in PbTe and Bi₂Te₃.", "With spin–orbit coupling a gap in r²SCAN+rVV10 is usually too narrow, so it needn't be nearer the real one than the gap without."], "values": {"formation_energy_eV_per_atom": -1.02, "energy_above_hull_meV_per_atom": 28, "cohesive_energy_eV_per_atom": 2.99, "band_gap_eV": 1.34, "gap_is_direct": false, "least_direct_gap_eV": 1.57, "density_g_per_cm3": 4.71, "volume_Å3_per_atom": 47.91, "magnetic_order": "none", "formation_energy_with_spin_orbit_eV_per_atom": -1.0, "band_gap_with_spin_orbit_eV": 1.15, "least_direct_gap_with_spin_orbit_eV": 1.35, "dimensions_of_bonding": 3, "is_polar": false, "nearest_neighbours_Å": {"Pb–Se": 2.67, "Pb–Te": 3.12, "Cs–Se": 3.5}, "neighbours": {"Cs1": "3 Se (1 at 3.50 and 2 at 3.61 Å), 1 Pb at 3.78 Å and 2 Te at 4.02 Å", "Cs2": "2 Se at 3.53 Å and 3 Te (1 at 3.77 and 2 at 3.88 Å) [distorted CsSe₂Te₃ square pyramid]", "Pb": "1 Se at 2.67 Å and 2 Te at 3.12 Å [PbSeTe₂ trigonal pyramid]", "Te": "2 Pb at 3.12 Å (98° apart) and 5 Cs (1 at 3.77, 2 at 3.88 and 2 at 4.02 Å)", "Se": "1 Pb at 2.67 Å and 5 Cs (1 at 3.50, 2 at 3.53 and 2 at 3.61 Å)"}, "shortest_distances_of_other_pairs_Å": {"Pb–Pb": 3.58}, "lowest_mixture_of_other_formulas": [{"formula": "Cs6PbTe4", "space_group": "P6_3mc", "share_of_atoms": 0.55, "formation_energy_eV_per_atom": -1.159, "structure_is_by_analogy": true}, {"formula": "Cs2PbSe2", "space_group": "C2/m", "share_of_atoms": 0.25, "formation_energy_eV_per_atom": -1.11, "structure_is_from": "our own calculations"}, {"formula": "PbSe", "space_group": "Fm-3m", "share_of_atoms": 0.2, "formation_energy_eV_per_atom": -0.669, "structure_is_from": "the Materials Project"}], "energy_above_that_mixture_meV_per_atom": 28}, "structure": {"cell": {"a": 9.911, "b": 4.694, "c": 10.522, "beta": 101.81}, "sites": [["Cs", "2e", 0.1381, 0.25, 0.3854], ["Cs", "2e", 0.2915, 0.25, 0.9066], ["Pb", "2e", 0.5168, 0.25, 0.3759], ["Te", "2e", 0.629, 0.25, 0.7942], ["Se", "2e", 0.779, 0.25, 0.3487]], "relaxed_in": "r²SCAN+rVV10", "before_relaxation": {"source": "a calculated one from the Alexandria database", "space_group": "P2_1/m", "cell": {"a": 10.115, "b": 4.797, "c": 10.655, "beta": 101.72}, "sites": [["Cs", "2e", 0.1421, 0.25, 0.3912], ["Cs", "2e", 0.2935, 0.25, 0.9071], ["Pb", "2e", 0.5224, 0.25, 0.3735], ["Te", "2e", 0.6254, 0.25, 0.7912], ["Se", "2e", 0.7824, 0.25, 0.3443]]}}, "notes_on_the_results": {"notes": ["Through its 2 Te and 1 Se, Pb shares corners with 2 Pb (Pb–Te–Pb 98°). That count leaves out Cs.", "No moments survive from a start with parallel spins.", "The band gap is indirect, from a point near k = (0.46, 0.12, 0.02) to the zone-boundary point k = (0, 0, 0.5). The least direct gap lies at Γ. Here k is in the reciprocal axes of the conventional cell."], "on_the_method": {"known_error": "On compounds with a large volume per atom in our tests, it missed measured formation enthalpies by 0.06 eV per atom and volumes by 1.7% on average. Its competing phases and elements may have used any of our builds. Put on one zero, their energies agreed within 0.13 meV per atom in nine of ten, but about one magnetic run in fifty ended in another state."}}, "run_times": {"relaxation_and_ground_state": ["The learned potential PET-MAD, first guess at the structure, which DFT may not use (10 atoms): 12 s on 4 vCPUs (AMD EPYC).", "r²SCAN+rVV10 single point, 2 runs (10 atoms): 6 s (12 k-points) and 12 s (24 k-points, spin-polarised) on 4 vCPUs (AMD EPYC).", "r²SCAN+rVV10 relaxation, 2 runs (10 atoms): 8 s (80 k-points, 2 steps) and 14 s (24 k-points, 8 steps) on 16 vCPUs (AMD EPYC).", "r²SCAN+rVV10 single point with band energies, 3 runs (10 atoms, 24 k-points): from 7 s (bands at 30 k-points) to 9 s (bands at 45 k-points) on 16 vCPUs (AMD EPYC), summing to 24 s.", "r²SCAN+rVV10+SOC single point with band energies, 2 runs (10 atoms, 12 k-points): 11 s (bands at 14 k-points) and 15 s (with a search for the band edges over many further k-points) on 16 vCPUs (AMD EPYC).", "Together these used 21 vCPU-minutes."]}}